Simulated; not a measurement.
{"material": "amorphous Be₀.₉Zr₀.₁O₁.₁ on GaN", "family": "amorphous insulators on GaN and silicon carbide", "design": {"channel": "GaN", "host": "Be", "guest": "Zr", "share": 0.1, "nitrogen": 0}, "what": "one cell of amorphous Be₀.₉Zr₀.₁O₁.₁", "formula": "Be60Zr7O74", "method": "Quenched from the melt with the learned potential PET-MAD, which also gave the vibrations, and relaxed with its cell in r²SCAN (our DFT code). The gap with vibrations is from one snapshot, so its difference from the gap at rest is noisy. A gap is at Γ. It passes over one filled level for every 20 anions, and up to as many empty ones that are spread over fewer than ten atoms. The optical permittivity is from r²SCAN in VASP.", "check_against_measurements": {"summary": "Barriers for holes were compared with 18 photoemission values from three groups, mostly of simple oxides on GaN. A change of insulator within one group's values was 0.63 eV off, against 1.03 eV for predicting no change, but among the metal oxides alone it was hardly better than predicting no change. Barriers for electrons failed the same check (1.6 eV off, no better than no change), and oxynitrides, the interface's own dipole and the other properties are unchecked.", "properties": {"barrier for holes": {"bar": "missed, with an error in a change of 0.63 eV, where 0.5 was allowed and predicting no change gives 1.03", "least_change_taken_as_resolved": "0.65 eV"}}, "failed": {"barrier for electrons": "an error in a change of 1.63 eV, against a bar of 0.50 and 1.60 for predicting no change"}}, "known_limit": "Against 12 measured cases on GaN and SiC, ten of this method's conduction edges were within about 0.8 eV, as often high as low. MgO's was about 3 eV too low, and that of an oxide of Al and Ti 1.5 eV too high. So a change in the barrier for electrons between insulators was no better than predicting none.", "caveats": ["By our own rule, a cell is partly crystallised if its cations' strongest Bragg peak is over half a perfect crystal's. Glassy ones have 0.15 to 0.4 of it, and some lie between.", "The hybrid's gaps of these glasses can miss those of real films by about 2 eV either way. Silica's is 9.9 eV against a measured 8.9 (Afanas'ev and Stesmans, 2000), and MgO's barriers on GaN are 2.3 eV for holes and 0.1 for electrons, against a measured 1.2 and 2.8 (Supardan and colleagues, 2019)."], "quench_ps": 15.6, "partly_crystallised": false, "density_g_cm3": 2.849, "optical_permittivity_zz": 2.924, "gap_ev": {"r2scan": 5.084, "hse06": 6.256, "dielectric_dependent_pbe0": 7.852, "dielectric_dependent_pbe0_with_vibrations": 7.484}, "cations": {"Be": {"anions_around": 3.433, "median_bond_angstrom": 1.588}, "Zr": {"anions_around": 6.714, "median_bond_angstrom": 2.142}}, "largest_force_left_ev_angstrom": 0.021, "structure_from_learned_potential": {"lattice_angstrom": [[11.122, 0.0, 0.0], [0.0, 11.122, 0.0], [0.0, 0.0, 11.122]], "sites_fractional": [["O", 0.7517, 0.9045, 0.8744], ["Be", 0.438, 0.0655, 0.4755], ["Be", 0.0361, 0.1349, 0.6135], ["Be", 0.4593, 0.3081, 0.0458], ["Be", 0.6103, 0.6464, 0.2424], ["Be", 0.5339, 0.8216, 0.1404], ["Be", 0.2753, 0.4806, 0.0443], ["Be", 0.9857, 0.5932, 0.9967], ["O", 0.2038, 0.2492, 0.8825], ["O", 0.99, 0.8249, 0.5149], ["O", 0.1215, 0.0295, 0.5196], ["O", 0.2891, 0.3463, 0.3944], ["O", 0.8903, 0.8561, 0.1444], ["O", 0.4726, 0.7098, 0.2042], ["Be", 0.3246, 0.7462, 0.915], ["Be", 0.3871, 0.6903, 0.3295], ["Be", 0.8865, 0.312, 0.2811], ["Be", 0.6638, 0.9198, 0.9787], ["O", 0.5855, 0.3647, 0.0309], ["O", 0.7569, 0.44, 0.9179], ["Be", 0.6972, 0.5653, 0.5698], ["Be", 0.5419, 0.6642, 0.4494], ["O", 0.3473, 0.5076, 0.1686], ["O", 0.8616, 0.8083, 0.7098], ["Be", 0.1302, 0.8952, 0.86], ["Be", 0.662, 0.0279, 0.1812], ["O", 0.473, 0.7953, 0.4568], ["O", 0.446, 0.4051, 0.5763], ["O", 0.8418, 0.2353, 0.3888], ["Be", 0.3874, 0.1448, 0.0919], ["Be", 0.9313, 0.2273, 0.8236], ["Be", 0.1915, 0.811, 0.2719], ["O", 0.0041, 0.2984, 0.2055], ["O", 0.1428, 0.4273, 0.0416], ["Zr", 0.895, 0.9792, 0.7801], ["O", 0.5236, 0.5893, 0.0072], ["Be", 0.7858, 0.0241, 0.5724], ["O", 0.8352, 0.2668, 0.7275], ["O", 0.3625, 0.0003, 0.3784], ["O", 0.3367, 0.6247, 0.621], ["O", 0.3698, 0.4024, 0.964], ["Be", 0.2918, 0.0552, 0.2692], ["O", 0.8699, 0.1158, 0.9227], ["O", 0.1711, 0.1249, 0.2886], ["Be", 0.5145, 0.1527, 0.8541], ["Be", 0.2122, 0.9825, 0.6291], ["O", 0.2563, 0.1051, 0.6943], ["O", 0.5581, 0.0128, 0.5214], ["Be", 0.6737, 0.4303, 0.3438], ["Be", 0.1673, 0.1602, 0.7862], ["O", 0.1861, 0.448, 0.6308], ["Be", 0.5919, 0.9956, 0.6736], ["Be", 0.1148, 0.3385, 0.9359], ["Be", 0.8371, 0.7379, 0.2045], ["O", 0.7736, 0.9113, 0.4912], ["O", 0.4332, 0.7365, 0.8369], ["O", 0.4938, 0.0569, 0.7554], ["Be", 0.3984, 0.1385, 0.6934], ["Be", 0.1842, 0.7218, 0.0585], ["Be", 0.7066, 0.206, 0.7181], ["O", 0.288, 0.6429, 0.0061], ["Be", 0.9808, 0.9453, 0.2267], ["Be", 0.0643, 0.3861, 0.6063], ["Be", 0.7041, 0.2325, 0.3398], ["O", 0.724, 0.0597, 0.6881], ["Be", 0.8468, 0.1058, 0.3484], ["O", 0.9475, 0.4505, 0.6195], ["O", 0.008, 0.927, 0.9376], ["O", 0.7514, 0.5031, 0.6902], ["Be", 0.7072, 0.7993, 0.7806], ["O", 0.982, 0.3307, 0.9029], ["O", 0.9603, 0.0284, 0.3603], ["Be", 0.4169, 0.6165, 0.101], ["O", 0.5857, 0.92, 0.2227], ["O", 0.4335, 0.5747, 0.4014], ["Be", 0.9858, 0.7768, 0.379], ["Be", 0.844, 0.8065, 0.562], ["O", 0.5691, 0.8251, 0.0093], ["Be", 0.9757, 0.8264, 0.0396], ["O", 0.9197, 0.4919, 0.0738], ["Be", 0.6463, 0.3478, 0.9015], ["O", 0.92, 0.0444, 0.5939], ["O", 0.104, 0.901, 0.7224], ["O", 0.0478, 0.7084, 0.034], ["Be", 0.5379, 0.29, 0.527], ["O", 0.2469, 0.8682, 0.9286], ["O", 0.2303, 0.8201, 0.1427], ["O", 0.7292, 0.661, 0.1537], ["O", 0.7308, 0.5059, 0.442], ["Be", 0.677, 0.5326, 0.8085], ["Zr", 0.6168, 0.8966, 0.4004], ["Be", 0.9912, 0.9677, 0.4967], ["O", 0.5908, 0.5023, 0.2451], ["O", 0.0073, 0.0627, 0.1351], ["O", 0.6522, 0.7074, 0.3678], ["O", 0.7145, 0.0903, 0.2955], ["Be", 0.0255, 0.4043, 0.1162], ["Be", 0.3401, 0.8663, 0.4464], ["O", 0.6713, 0.6723, 0.8373], ["O", 0.4152, 0.258, 0.1728], ["Be", 0.4914, 0.4726, 0.9371], ["Be", 0.5578, 0.705, 0.9245], ["Be", 0.0771, 0.7995, 0.6282], ["Zr", 0.2781, 0.3009, 0.5619], ["O", 0.4202, 0.1826, 0.5429], ["O", 0.0315, 0.1324, 0.7638], ["O", 0.5904, 0.3082, 0.3869], ["Be", 0.8982, 0.441, 0.9237], ["Be", 0.4341, 0.5435, 0.5521], ["Zr", 0.7162, 0.4852, 0.0999], ["Zr", 0.4453, 0.771, 0.6616], ["O", 0.7667, 0.3688, 0.2362], ["O", 0.0654, 0.8505, 0.2951], ["Zr", 0.9153, 0.6133, 0.6961], ["O", 0.6177, 0.2814, 0.6401], ["Be", 0.7825, 0.6375, 0.4108], ["O", 0.091, 0.6648, 0.655], ["Be", 0.8293, 0.3865, 0.6631], ["Be", 0.2714, 0.9216, 0.0634], ["O", 0.5609, 0.4409, 0.816], ["Be", 0.3409, 0.2831, 0.8836], ["Be", 0.0673, 0.1699, 0.2032], ["Zr", 0.4224, 0.4034, 0.2928], ["O", 0.9482, 0.5677, 0.8662], ["O", 0.5609, 0.62, 0.5822], ["Be", 0.511, 0.3587, 0.7057], ["O", 0.6512, 0.2063, 0.8652], ["O", 0.6075, 0.8515, 0.6882], ["Be", 0.1004, 0.0716, 0.3897], ["O", 0.3124, 0.8868, 0.5909], ["Be", 0.2073, 0.584, 0.6357], ["O", 0.0909, 0.2567, 0.5684], ["Be", 0.7311, 0.1256, 0.9499], ["O", 0.8049, 0.6739, 0.5492], ["O", 0.3237, 0.0316, 0.1307], ["O", 0.4309, 0.184, 0.9657], ["O", 0.2764, 0.7658, 0.3656], ["O", 0.4058, 0.2703, 0.7574], ["O", 0.885, 0.6986, 0.3293], ["O", 0.6756, 0.0451, 0.0467], ["Be", 0.9598, 0.0469, 0.0099]]}, "structure_after_r2scan": {"lattice_angstrom": [[11.025, 0.041, -0.202], [0.041, 11.168, 0.129], [-0.202, 0.129, 11.194]], "sites_fractional": [["O", 0.7586, 0.8975, 0.8784], ["Be", 0.4411, 0.0687, 0.4786], ["Be", 0.0319, 0.1355, 0.6142], ["Be", 0.4693, 0.3066, 0.0442], ["Be", 0.6101, 0.6464, 0.2421], ["Be", 0.5353, 0.8188, 0.1334], ["Be", 0.2797, 0.4402, 0.0595], ["Be", 0.9859, 0.5909, 0.9956], ["O", 0.2051, 0.2422, 0.883], ["O", 0.9865, 0.8269, 0.5198], ["O", 0.1182, 0.0286, 0.5218], ["O", 0.2887, 0.3532, 0.3885], ["O", 0.8951, 0.8504, 0.1421], ["O", 0.4723, 0.7085, 0.196], ["Be", 0.3334, 0.7741, 0.9168], ["Be", 0.3857, 0.6886, 0.3127], ["Be", 0.8839, 0.3109, 0.2872], ["Be", 0.6712, 0.9139, 0.9795], ["O", 0.5978, 0.3547, 0.0389], ["O", 0.7566, 0.4417, 0.9191], ["Be", 0.6962, 0.5648, 0.5704], ["Be", 0.542, 0.6695, 0.4472], ["O", 0.3459, 0.5082, 0.1615], ["O", 0.8633, 0.8062, 0.7123], ["Be", 0.1355, 0.9047, 0.8601], ["Be", 0.6578, 0.025, 0.1773], ["O", 0.4775, 0.8005, 0.4614], ["O", 0.446, 0.4073, 0.5689], ["O", 0.8319, 0.2296, 0.388], ["Be", 0.3847, 0.1509, 0.0898], ["Be", 0.9316, 0.2232, 0.8248], ["Be", 0.1863, 0.8186, 0.2671], ["O", 0.9981, 0.2897, 0.2123], ["O", 0.1478, 0.3985, 0.0539], ["Zr", 0.895, 0.9761, 0.7796], ["O", 0.5223, 0.5859, 0.0019], ["Be", 0.778, 0.0251, 0.5732], ["O", 0.8345, 0.2661, 0.7274], ["O", 0.3735, 0.0022, 0.3764], ["O", 0.3365, 0.6232, 0.614], ["O", 0.3707, 0.3992, 0.9608], ["Be", 0.2943, 0.0579, 0.2696], ["O", 0.8733, 0.1118, 0.9207], ["O", 0.1707, 0.1196, 0.2929], ["Be", 0.5242, 0.1431, 0.8648], ["Be", 0.2145, 0.9812, 0.6284], ["O", 0.2566, 0.0997, 0.6972], ["O", 0.5657, 0.0204, 0.523], ["Be", 0.6815, 0.4344, 0.3423], ["Be", 0.1693, 0.155, 0.7856], ["O", 0.1848, 0.4493, 0.6227], ["Be", 0.5918, 0.9969, 0.6778], ["Be", 0.1146, 0.3232, 0.9417], ["Be", 0.8385, 0.736, 0.206], ["O", 0.7686, 0.9116, 0.4937], ["O", 0.4306, 0.7419, 0.8321], ["O", 0.4973, 0.0621, 0.7591], ["Be", 0.396, 0.1417, 0.6956], ["Be", 0.1853, 0.7292, 0.0586], ["Be", 0.7059, 0.2058, 0.7221], ["O", 0.2994, 0.676, 0.0089], ["Be", 0.9798, 0.9417, 0.2257], ["Be", 0.0625, 0.3856, 0.6051], ["Be", 0.6917, 0.2197, 0.3535], ["O", 0.7267, 0.0583, 0.6938], ["Be", 0.8406, 0.1021, 0.3466], ["O", 0.9459, 0.4494, 0.6223], ["O", 0.0141, 0.9265, 0.9388], ["O", 0.7501, 0.503, 0.693], ["Be", 0.7085, 0.7976, 0.7843], ["O", 0.9807, 0.3244, 0.9066], ["O", 0.9559, 0.0275, 0.358], ["Be", 0.4117, 0.6193, 0.0895], ["O", 0.5841, 0.9165, 0.2161], ["O", 0.4333, 0.5802, 0.395], ["Be", 0.9848, 0.7776, 0.387], ["Be", 0.8419, 0.8072, 0.5654], ["O", 0.5712, 0.823, 0.0044], ["Be", 0.981, 0.8238, 0.0397], ["O", 0.9269, 0.4878, 0.0728], ["Be", 0.6474, 0.3471, 0.9075], ["O", 0.9151, 0.0469, 0.5909], ["O", 0.1057, 0.8988, 0.7244], ["O", 0.0498, 0.7037, 0.0306], ["Be", 0.5348, 0.2926, 0.5281], ["O", 0.2585, 0.896, 0.9264], ["O", 0.2039, 0.84, 0.1354], ["O", 0.7282, 0.6619, 0.1549], ["O", 0.7292, 0.5075, 0.4459], ["Be", 0.678, 0.531, 0.8099], ["Zr", 0.611, 0.9026, 0.3972], ["Be", 0.9857, 0.9693, 0.4987], ["O", 0.5896, 0.503, 0.2442], ["O", 0.0063, 0.0584, 0.1357], ["O", 0.6504, 0.7114, 0.3654], ["O", 0.7034, 0.0864, 0.2962], ["Be", 0.0254, 0.3929, 0.1215], ["Be", 0.3445, 0.8672, 0.4421], ["O", 0.6696, 0.6702, 0.8375], ["O", 0.4131, 0.2644, 0.1676], ["Be", 0.4801, 0.4809, 0.924], ["Be", 0.5573, 0.7047, 0.9206], ["Be", 0.0766, 0.7991, 0.6336], ["Zr", 0.2746, 0.3047, 0.5562], ["O", 0.415, 0.1827, 0.5433], ["O", 0.0315, 0.1289, 0.7638], ["O", 0.5875, 0.3063, 0.3877], ["Be", 0.8995, 0.4373, 0.9263], ["Be", 0.4333, 0.5457, 0.5453], ["Zr", 0.7163, 0.4888, 0.0991], ["Zr", 0.4474, 0.7669, 0.658], ["O", 0.7784, 0.3907, 0.243], ["O", 0.0642, 0.8523, 0.3064], ["Zr", 0.9175, 0.6108, 0.6966], ["O", 0.6131, 0.2808, 0.6439], ["Be", 0.7808, 0.64, 0.4132], ["O", 0.093, 0.6638, 0.6582], ["Be", 0.828, 0.3876, 0.6657], ["Be", 0.2646, 0.9363, 0.0623], ["O", 0.5564, 0.4399, 0.8164], ["Be", 0.3411, 0.2813, 0.8776], ["Be", 0.0631, 0.1639, 0.2067], ["Zr", 0.4258, 0.4057, 0.2924], ["O", 0.9502, 0.5621, 0.8664], ["O", 0.561, 0.6203, 0.5795], ["Be", 0.5068, 0.3592, 0.7039], ["O", 0.6552, 0.2067, 0.8688], ["O", 0.6071, 0.8537, 0.6923], ["Be", 0.0991, 0.0638, 0.3903], ["O", 0.3134, 0.8865, 0.5852], ["Be", 0.2076, 0.5836, 0.6337], ["O", 0.0876, 0.2569, 0.5688], ["Be", 0.738, 0.1241, 0.9527], ["O", 0.8038, 0.6751, 0.5511], ["O", 0.3215, 0.0404, 0.1326], ["O", 0.4366, 0.1846, 0.9651], ["O", 0.2848, 0.7727, 0.3511], ["O", 0.3927, 0.2779, 0.748], ["O", 0.8855, 0.6985, 0.3341], ["O", 0.6821, 0.0398, 0.0452], ["Be", 0.9641, 0.0422, 0.0085]]}, "run_times": ["r²SCAN and HSE06 on the channel's crystal in our DFT code (4 atoms): 11 s on 16 vCPUs (Intel Xeon).", "melt, quench and vibrations of the glass with PET-MAD, 6 runs (141 atoms): 2,813 to 4,764 s each on 4 vCPUs (AMD EPYC).", "r²SCAN relaxation of the glass in our DFT code, 6 runs (141 atoms): 96 to 371 s each on 16 vCPUs (AMD EPYC, Intel Xeon).", "levels of the glass in our DFT code, once with HSE06 and twice with dielectric-dependent PBE0, 6 runs (141 atoms): 132 to 295 s each on 16 vCPUs (AMD EPYC, Intel Xeon).", "melt and quench of the insulator on the channel with PET-MAD, 10 runs (324 atoms): 792 to 4,879 s each on 16 vCPUs (AMD EPYC, Intel Xeon).", "r²SCAN relaxation of the stack in our DFT code, 10 runs (414 atoms): 320 to 986 s each on 16 vCPUs (AMD EPYC, Intel Xeon)."]}